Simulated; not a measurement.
{"formula": "C14H14Cl2N4Zn", "space_group": "P2_1", "property": "point defect", "of": {"defect": "Br on Cl's site", "site": ["Cl", "2a", 0.3943, 0.0206, 0.1349]}, "method": {"name": "DD-RSH-CAM supercell at one k-point, with the atoms held where r²SCAN+rVV10 left them after a search in PBEsol, and corrected for its size", "program": "VASP 6.6.1, with our DFT code for the band gap and the permittivities, and pydefect 0.10.1 for the correction"}, "notes": ["Charges from +2 to −2 were calculated, in a supercell of 140 atoms whose images lie 11.0 Å apart. There, at one mean-value k-point, away from Γ, VASP relaxed 16 defect structures with PBEsol, and then, with r²SCAN+rVV10, the best at each charge that the defect held. A relaxation stops, often at its first step in the second functional, once it is predicted to gain under 4 meV more in the first or 8 meV in the second, and that gain is counted. One that runs out of steps may have up to 50 meV left. The size correction (after Kumagai and Oba) uses a static permittivity of 3.5 to 4.1 by axis. Of two sites it is on the one that is lowest at a charge of 0, by 0.03 eV in PBEsol. Its other charges were started only there, and on another site its levels may differ.", "An electron that might trap itself beside it wasn't sought. Only the nearest neighbours are listed, so longer bonds may be left out.", "The remaining notes are on the crystal's structure and ground state.", "The gap in r²SCAN+rVV10 is typically 20 to 30% too narrow, by our tests."], "structure": {"cell": {"a": 7.494, "b": 10.89, "c": 8.915, "beta": 96.53}, "sites": [["Zn", "2a", 0.1918, -0.0004, 0.2996], ["C", "2a", 0.0547, 0.279, 0.7532], ["C", "2a", 0.1445, 0.4775, 0.231], ["C", "2a", 0.1459, 0.5524, 0.9638], ["C", "2a", 0.1966, 0.489, 0.3849], ["C", "2a", 0.1981, 0.2351, 0.8521], ["C", "2a", 0.2101, 0.5586, 0.1296], ["C", "2a", 0.2469, 0.3323, 0.9476], ["C", "2a", 0.2565, 0.9563, 0.6284], ["C", "2a", 0.3122, 0.5824, 0.439], ["C", "2a", 0.3273, 0.6519, 0.1844], ["C", "2a", 0.3567, 0.8917, 0.7437], ["C", "2a", 0.3773, 0.6649, 0.3389], ["C", "2a", 0.4642, 0.814, 0.6701], ["C", "2a", 0.4993, 0.7681, 0.3993], ["N", "2a", 0.0173, 0.3952, 0.7871], ["N", "2a", 0.1361, 0.4266, 0.9069], ["N", "2a", 0.2977, 0.9198, 0.4933], ["N", "2a", 0.4265, 0.8333, 0.521], ["H", "2a", 0.0234, 0.7336, 0.3399], ["H", "2a", 0.0103, 0.5907, 0.9422], ["H", "2a", 0.0536, 0.404, 0.1908], ["H", "2a", 0.1459, 0.4246, 0.4624], ["H", "2a", 0.1576, 0.0275, 0.6334], ["H", "2a", 0.2329, 0.6058, 0.898], ["H", "2a", 0.2588, 0.1453, 0.8568], ["H", "2a", 0.3498, 0.5916, 0.5597], ["H", "2a", 0.353, 0.9025, 0.8636], ["H", "2a", 0.3508, 0.3415, 0.0406], ["H", "2a", 0.3772, 0.7167, 0.1064], ["H", "2a", 0.3694, 0.2335, 0.5529], ["H", "2a", 0.4352, 0.2473, 0.2887], ["H", "2a", 0.4805, 0.3343, 0.689], ["Cl", "2a", 0.0778, 0.1775, 0.3696], ["Cl", "2a", 0.3943, 0.0206, 0.1349]], "relaxed_in": "r²SCAN+rVV10", "starting_structure": "a measured one from the Crystallography Open Database"}, "values": {"host_band_gap_eV": 7.0, "stable_charges": [0], "transition_levels": []}, "ground_state": {"method": "r²SCAN+rVV10", "program": "our DFT code", "energy_above_hull_meV_per_atom": 222, "magnetic_order": "none"}, "notes_on_the_results": {"notes": ["VASP then ran DD-RSH-CAM on one of the defect's structures and on the perfect cell, with the atoms held. Those are the states that were stable in r²SCAN or might become so, and the hybrid hasn't tested any other charge. The valence-band top is the perfect cell's highest level, moved by r²SCAN's step from its k-point to the true top, and the gap of 7.0 eV is DD-RSH-CAM's by our DFT code. DD-RSH-CAM's share of exact exchange falls from 100% at short range to 35% at long range, which is the inverse of the crystal's electronic permittivity, and is half way between at 0.4 Å.", "The defect is neutral at every Fermi level, with no level found in the gap. No positive state was found to be stable in the gap. No negative state was found to be stable in the gap.", "Counting from the valence-band top, the study from r²SCAN+rVV10's energies, in HSE06's gap of 5.3 eV, has no level in the gap.", "At a charge of 0, it has 1 Zn at 2.38 Å and 3 H at 2.72 to 2.82 Å, where Cl had 1 Zn at 2.24 Å and 3 H at 2.67 to 2.82 Å."], "on_the_method": {"known_error": "This sort of defect wasn't checked systematically, but donors' levels deeper than 0.1 eV were 0.4 eV from measured ones on average, and anion vacancies' 0.2 eV."}}, "run_times": {"this_property": ["Our DFT code, r²SCAN DFPT permittivity and Born charges with their ground state (70 atoms, 16 k-points, further k-points of its own for the field's response): 87 s on 16 vCPUs (Intel Xeon).", "Our DFT code, RPA@r²SCAN dielectric matrix at one q-point with its ground state (70 atoms, 2 k-points, 3,015 empty bands, 100 eV screening cutoff): 5.5 min on 16 vCPUs (Intel Xeon).", "Our DFT code, DD-RSH-CAM single point (70 atoms, 8 k-points): 1.9 min on 32 vCPUs (AMD EPYC).", "Our DFT code, DD-RSH-CAM's screened stand-in single point with band energies (70 atoms, 8 k-points, bands at 2 k-points): 3.3 min on 32 vCPUs (AMD EPYC).", "Our DFT code, r²SCAN single point, 2 runs (70 atoms): 16 s (16 k-points) and 32 s (60 k-points) on 16 vCPUs (AMD EPYC).", "Our DFT code, r²SCAN single point with band energies, 3 runs (70 atoms, 16 k-points): from 22 s (bands at 17 k-points) to 91 s (bands at 68 k-points) on 16 vCPUs (AMD EPYC), summing to 2.5 min.", "Our DFT code, HSE06 single point with band energies (70 atoms, 8 k-points, bands at 2 k-points): 3.0 min on 32 vCPUs (Intel Xeon).", "Our DFT code, r²SCAN single point with band energies (70 atoms, 36 k-points, bands at 4 k-points): 28 s on 16 vCPUs (Intel Xeon).", "Our DFT code, r²SCAN DFPT Γ-point phonons, permittivity and Born charges with their ground state (70 atoms, 16 k-points, further k-points of its own for the field's response): 6.4 min on 16 vCPUs (Intel Xeon).", "pydefect, finite-size charge corrections, 12 runs: 2 to 3 s each on 4 vCPUs (AMD EPYC), summing to 26 s.", "Its runs, timed or not, include those on the perfect crystal, and the semilocal search for the defect's structures."]}}